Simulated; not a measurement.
{"formula": "Rb2CaZn3F12", "space_group": "R-3m", "property": "relaxed structure and formation energy", "method": {"name": "r²SCAN", "program": "dft", "known_error": "On oxides and halides in our tests, it missed measured formation enthalpies by 0.07 eV per atom and volumes by 1% on average. Its competing phases and elements may have used any of our builds. Put on one zero, their energies agreed within 0.13 meV per atom in nine of ten, but about one magnetic run in fifty ended in another state."}, "notes": ["A learned potential took the relaxation's first steps, and DFT finished it. No distortion of lower symmetry was looked for, except any that an order of spins or orbitals brings, so the crystal may be unstable against one.", "The hull is built from a list of measured and predicted phases of these elements, in the same method. Most of those were relaxed by a learned potential and then loosely by DFT, which in a few left the potential's cell as it was.", "The states at the Fermi level are averaged over about 0.1 eV.", "A label such as F1 counts that element's sites, in the structure's order.", "The formation energy is relative to bcc Rb, fcc Ca, hcp Zn and F₂ molecules.", "Our list of phases has no other structure of this formula, so none was compared.", "Without a U, r²SCAN can turn an insulating oxide or halide with moments into a metal.", "r²SCAN can give a metal moments that are too large, or that the real one lacks, and can choose the wrong order."], "caution": "Some of these results are doubtful; see the notes after them.", "structure": {"cell": {"a": 7.445, "c": 17.279}, "sites": [["Rb", "6c", 0, 0, 0.3851], ["Ca", "3a", 0, 0, 0], ["Zn", "9d", 0.5, 0, 0.5], ["F", "18h", 0.1289, 0.8711, 0.1668], ["F", "18h", 0.1604, 0.8396, 0.9438]], "relaxed_in": "r²SCAN", "before_relaxation": {"source": "a calculated one from the Alexandria database", "space_group": "R-3m", "cell": {"a": 7.576, "c": 17.786}, "sites": [["Rb", "6c", 0, 0, 0.3816], ["Ca", "3a", 0, 0, 0], ["Zn", "9d", 0.5, 0, 0.5], ["F", "18h", 0.13, 0.87, 0.1693], ["F", "18h", 0.1576, 0.8424, 0.9435]]}}, "values": {"formation_energy_eV_per_atom": -2.692, "energy_above_hull_meV_per_atom": 31, "cohesive_energy_eV_per_atom": 3.72, "band_gap_eV": 0.0, "states_at_fermi_level_per_eV_per_atom": 0.26, "unenhanced_sommerfeld_coefficient_mJ_per_K2_per_mol_of_atoms": 0.61, "density_g_per_cm3": 3.82, "volume_Å3_per_atom": 15.36, "magnetic_order": "ferromagnetic", "kind_of_order_is_decided_in_this_method": false, "net_moment_μB_per_formula_unit": 2.0, "dimensions_of_bonding": 3, "is_polar": false, "nearest_neighbours_Å": {"Zn–F": 1.91, "Ca–F": 2.29, "Rb–F": 2.91}, "neighbours": {"Rb": "9 F (3 at 2.91 and 6 at 3.30 Å) [6 more F at 3.72 Å]", "Ca": "6 F at 2.29 Å", "Zn": "6 F (2 at 1.91 and 4 at 1.95 Å) [ZnF₆ octahedron, angles 85 to 95°]", "F1": "2 Zn at 1.95 Å (145° apart) and 2 Rb at 3.30 Å", "F2": "1 Zn at 1.91 Å, 1 Ca at 2.29 Å and 1 Rb at 2.91 Å"}, "shortest_distances_of_other_pairs_Å": {"Ca–Zn": 3.59, "Zn–Zn": 3.72, "Rb–Rb": 3.97}, "lowest_mixture_of_other_formulas": [{"formula": "RbZn2F6", "space_group": "Pnma", "share_of_atoms": 0.667, "formation_energy_eV_per_atom": -2.456, "structure_is_by_analogy": true}, {"formula": "CaF2", "space_group": "Fm-3m", "share_of_atoms": 0.167, "formation_energy_eV_per_atom": -4.245, "structure_is_from": "the Materials Project"}, {"formula": "Rb2ZnF5", "space_group": "P4/mmm", "share_of_atoms": 0.148, "formation_energy_eV_per_atom": -2.545, "structure_is_from": "Alexandria"}, {"formula": "F2", "space_group": "C2/c", "share_of_atoms": 0.018, "formation_energy_eV_per_atom": -0.048, "structure_is_from": "the Materials Project"}], "energy_above_that_mixture_meV_per_atom": 31}, "notes_on_the_results": {"notes": ["Through its 6 F, Ca shares corners with 6 Zn. Through its 6 F, Zn shares corners with 2 Ca and 4 Zn (Zn–F–Zn 145°). That count leaves out Rb.", "The magnetic order is undecided, since the lowest states are too close to rank with confidence.", "Its Fermi level lies about 0.5 eV below a gap of about 5.7 eV, with 2 holes between them for every 18 atoms."]}, "run_times": {"relaxation_and_ground_state": ["The learned potential PET-MAD, first guess at the structure, which DFT may not use (18 atoms): 9 s on 4 vCPUs (AMD EPYC).", "r²SCAN single point, 3 runs (18 atoms): from 13 s (50 k-points, spin-polarised) to 22 s (98 k-points, spin-polarised, light settings) on 4 vCPUs (Intel Xeon), summing to 48 s.", "r²SCAN single point, 12 runs (spin-polarised): from 7 s (36 atoms, 49 k-points, light settings) to 1.7 min (72 atoms, 64 k-points, light settings) on 16 vCPUs (Intel Xeon), summing to 5.7 min.", "r²SCAN relaxation (18 atoms, 5×5×5 k-mesh, spin-polarised, 6 steps): 20 s on 16 vCPUs (Intel Xeon).", "r²SCAN single point with band energies, 2 runs (18 atoms, 400 k-points, spin-polarised): 28 s (bands at 4 k-points) and 62 s (bands at 101 k-points) on 16 vCPUs (Intel Xeon).", "Together these used 2.1 vCPU-hours."]}}